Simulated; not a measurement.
{"formula": "C6H18Cl4MnN2", "space_group": "P2_1/c", "property": "orbital make-up of the electronic states", "method": {"name": "r²SCAN+rVV10, with Löwdin's projections of the states", "program": "our DFT code", "known_error": "In our tests on 61 crystals, our DFT code and VASP agreed within 0.05 eV on a centre and 1 point on a share nine times in ten, but another choice of orbitals often changes a share by 10 to 60% of itself, and typically moves a centre by 0.1 eV, or by 0.3 for an early metal's d and 0.7 for a metal's p."}, "notes": ["Our DFT code projects the states on free atoms' orbitals, made orthogonal by Löwdin's method, and our own script averages over energy, so counts and shares are approximate.", "A shell's centre is the mean energy of the middle 80% of its filled states, over all its element's atoms, and its marks are the means around their 10% and 90% points. Its count includes its share of the bonds, so a formally empty shell has one too.", "Energies are from the valence-band top, and states are counted down to −12 eV. A shell may have gaps between its marks, so its centre is a mean and needn't be a level. Weight in a distant band can pull a mark far out, and the centre too.", "The shares of the highest filled and the lowest empty state are means over any states that are degenerate with them. Those within 0.3 eV can differ, since a flatter band nearby can outweigh that state.", "The rest of the states lies in shells that aren't named, such as most elements' outer s, or in no orbital, as between the atoms. Most metals' empty p shells aren't projected on, so their neighbours' counts and shares take in part of that weight.", "The remaining notes are on the crystal's structure and ground state.", "Without a U, the gap in r²SCAN+rVV10 of a compound with moments on an open d shell can be several times too narrow.", "r²SCAN+rVV10 can choose the wrong magnetic order, or give one to a crystal that really has none."], "caution": "Some of these results are doubtful; see the notes after them.", "values": {"filled_shells": {"N 2p": {"electrons_per_atom": 3.9, "centre_eV": -8.28, "lower_mark_eV": -10.0, "upper_mark_eV": -5.1}, "H 1s": {"electrons_per_atom": 0.6, "centre_eV": -6.27, "lower_mark_eV": -10.4, "upper_mark_eV": -3.4}, "Mn 3d": {"electrons_per_atom": 5.2, "centre_eV": -1.94, "lower_mark_eV": -3.7, "upper_mark_eV": -0.2}, "C 2p": {"electrons_per_atom": 3.0, "centre_eV": -5.49, "lower_mark_eV": -9.3, "upper_mark_eV": -3.4}, "Cl 3p": {"electrons_per_atom": 5.7, "centre_eV": -2.46, "lower_mark_eV": -4.1, "upper_mark_eV": -1.4}}, "shares_within_0.3_eV_of_the_valence_band_top_percent": {"Mn 3d": 52, "Cl 3p": 44, "the rest": 3}, "shares_within_0.3_eV_of_the_conduction_band_bottom_percent": {"Mn 3d": 91, "Cl 3p": 3, "H 1s": 1, "the rest": 5}, "shares_of_the_highest_filled_state_percent": {"Mn 3d": 51, "Cl 3p": 46, "the rest": 3}, "shares_of_the_lowest_empty_state_percent": {"Mn 3d": 91, "Cl 3p": 2, "H 1s": 1, "the rest": 6}}, "structure": {"cell": {"a": 13.381, "b": 7.234, "c": 7.036, "beta": 92.97}, "sites": [["N", "4e", 0.1715, 0.0171, 0.4938], ["H", "4e", 0.1134, 0.5515, 0.0542], ["H", "4e", 0.1614, 0.0088, 0.3478], ["H", "4e", 0.1679, 0.156, 0.528], ["H", "4e", 0.267, 0.7102, 0.0196], ["H", "4e", 0.2736, 0.5553, 0.2146], ["H", "4e", 0.3475, 0.028, 0.3184], ["H", "4e", 0.3532, 0.1828, 0.5115], ["H", "4e", 0.4566, 0.695, 0.0096], ["H", "4e", 0.4638, 0.5367, 0.1991], ["Mn", "2a", 0, 0, 0], ["C", "4e", 0.2693, 0.5644, 0.0596], ["C", "4e", 0.3557, 0.0359, 0.4739], ["C", "4e", 0.4556, 0.5469, 0.0434], ["Cl", "4e", 0.0192, 0.7287, 0.2308], ["Cl", "4e", 0.1842, 0.0447, 0.0311]], "relaxed_in": "r²SCAN+rVV10", "starting_structure": "a measured one from the Crystallography Open Database"}, "ground_state": {"method": "r²SCAN+rVV10", "program": "our DFT code", "energy_above_hull_meV_per_atom": 47, "magnetic_order": "antiferromagnetic"}, "notes_on_the_results": {"notes": ["What a shell has below the lowest energy that is counted, as in the 2s bands of N, O and F, is left out, so its count can be short. That limit may run through a band here, so the marks and centres of N 2p and H 1s may depend on it."]}, "run_times": {"this_property": ["Our DFT code, r²SCAN+rVV10 single point with density of states (62 atoms, 48 k-points, 320-point k-mesh for the density of states, spin-polarised): 15 min on 16 vCPUs (AMD EPYC)."]}}